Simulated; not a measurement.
{"formula": "Na3LiPu2Se6", "space_group": "C2/m", "property": "orbital make-up of the electronic states", "method": {"name": "r²SCAN+rVV10, with Löwdin's projections of the states", "program": "our DFT code", "known_error": "In our tests on 61 crystals, our DFT code and VASP agreed within 0.05 eV on a centre and 1 point on a share nine times in ten, but another choice of orbitals often changes a share by 10 to 60% of itself, and typically moves a centre by 0.1 eV, or by 0.3 for an early metal's d and 0.7 for a metal's p."}, "notes": ["Our DFT code projects the states on free atoms' orbitals, made orthogonal by Löwdin's method, and our own script averages over energy, so counts and shares are approximate.", "A shell's centre is the mean energy of the middle 80% of its filled states, over all its element's atoms, and its marks are the means around their 10% and 90% points. Its count includes its share of the bonds, so a formally empty shell has one too.", "Energies are from the valence-band top, and states are counted down to −12 eV, or −17 for Pu 6d and Se 4p. A shell may have gaps between its marks, so its centre is a mean and needn't be a level. Weight in a distant band can pull a mark far out, and the centre too.", "In reality the 5f states of Pu are much changed by spin–orbit coupling and by correlation, which are left out, so their figures are only a rough guide.", "The shares of the highest filled and the lowest empty state are means over any states that are degenerate with them. Those within 0.3 eV can differ, since a flatter band nearby can outweigh that state.", "The rest of the states lies in shells that aren't named, such as most elements' outer s, or in no orbital, as between the atoms. Most metals' empty p shells aren't projected on, so their neighbours' counts and shares take in part of that weight.", "The d shell of Pu is wide enough to take in part of the neighbours' states, so its weight in the filled states can be too high.", "These states are calculated without spin–orbit coupling, which would split Se 4p.", "The remaining notes are on the crystal's structure and ground state.", "A partly filled 5f shell has several states in r²SCAN, and a calculation can end in one that is up to 0.1 eV per atom above the lowest, with another gap and another ranking of the magnetic orders.", "r²SCAN puts the filled 5f levels of plutonium too high and the empty ones too low, so the real gap may be much wider than r²SCAN's.", "r²SCAN+rVV10 can choose the wrong magnetic order, or give one to a crystal that really has none."], "caution": "The crystal's structure or ground state is in some doubt; see the notes after the results.", "values": {"filled_shells": {"Pu 6d": {"electrons_per_atom": 2.4, "centre_eV": null, "lower_mark_eV": null, "upper_mark_eV": -1.3}, "Pu 5f": {"electrons_per_atom": 5.1, "centre_eV": -1.35, "lower_mark_eV": -2.1, "upper_mark_eV": -0.4}, "Se 4p": {"electrons_per_atom": 4.7, "centre_eV": -1.73, "lower_mark_eV": -3.0, "upper_mark_eV": -0.6}}, "shares_within_0.3_eV_of_the_valence_band_top_percent": {"Pu 5f": 49, "Se 4p": 48, "Pu 6d": 1, "the rest": 2}, "shares_within_0.3_eV_of_the_conduction_band_bottom_percent": {"Pu 5f": 86, "Se 4p": 10, "Pu 6d": 2, "the rest": 2}, "shares_of_the_highest_filled_state_percent": {"Se 4p": 65, "Pu 5f": 32, "the rest": 3}, "shares_of_the_lowest_empty_state_percent": {"Pu 5f": 98, "Se 4p": 2, "the rest": 1}, "other_spins_edge_below_the_valence_band_top_eV": 0.52, "other_spins_edge_above_the_conduction_band_bottom_eV": 1.46, "top_and_bottom_have_opposite_spins": false}, "structure": {"cell": {"a": 7.076, "b": 12.429, "c": 7.184, "beta": 109.53}, "sites": [["Na", "2a", 0, 0, 0], ["Na", "4g", 0, 0.337, 0], ["Li", "2d", 0, 0.5, 0.5], ["Pu", "4h", 0, 0.1667, 0.5], ["Se", "4i", 0.2357, 0, 0.7299], ["Se", "8j", 0.2466, 0.3292, 0.7297]], "relaxed_in": "r²SCAN+rVV10", "starting_structure": "a calculated one from the Alexandria database"}, "ground_state": {"method": "r²SCAN+rVV10", "program": "our DFT code", "energy_above_hull_meV_per_atom": 12, "magnetic_order": "ferromagnetic"}, "notes_on_the_results": {"notes": ["Part of Pu 6d lies far down, among the s bands, which pull its lower mark down to −11.9 eV, and can pull its centre too, which comes out at −3.90 eV, so neither is given as a value.", "The remaining notes are on the crystal's structure and ground state.", "The ground state's moments on plutonium are the spins alone, without the orbital moments that spin–orbit coupling brings. The real moments on plutonium, and their order, may be quite different, or they may vanish."]}, "run_times": {"this_property": ["Our DFT code, r²SCAN+rVV10 single point with density of states (12 atoms, 5×5×5 k-mesh, 800-point k-mesh for the density of states, spin-polarised): 5.7 min on 16 vCPUs (Intel Xeon)."]}}